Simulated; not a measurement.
{"formula": "K3AgPb2O6", "space_group": "C2/m", "property": "electric field gradients and quadrupole couplings", "method": {"name": "r²SCAN", "program": "dft", "known_error": "In our tests on 74 crystals, 83 quadrupole couplings of various elements lay typically 10% from the measured ones, and within 25% four times in five, though small ones can be far off."}, "notes": ["The gradients are for atoms at rest. Vzz is the tensor's principal value of largest size. A coupling is the size of eQVzz/h, for the isotope's tabulated quadrupole moment Q (Stone, IAEA, INDC(NDS)-0833, 2021). A site's number counts its element's sites in the structure's order.", "Spin–orbit coupling is left out, which can move the gradients at and beside Pb. In our tests it moved some heavy elements' by next to nothing, and Bi's in Bi₂Se₃ by over half.", "We haven't compared a gradient at Pb with measurement, so the known error doesn't cover it.", "The remaining notes are on the crystal's structure and ground state.", "r²SCAN puts Cu's and Ag's filled d levels too high, so such a compound's gap is typically 0.8 to 1.5 eV too narrow, and can close."], "caution": "Some of these results are doubtful; see the notes after them.", "values": {"sites": {"K1": {"Vzz_1e21_V_per_m2": -5.13, "asymmetry": 0.16, "Vzz_axis": "along c", "isotope": "39K", "quadrupole_coupling_size_MHz": 7.48, "highest_NQR_line_MHz": 3.75}, "K2": {"Vzz_1e21_V_per_m2": -4.4, "asymmetry": 0.15, "Vzz_axis": "at 41° to its shortest bond (to O)", "isotope": "39K", "quadrupole_coupling_size_MHz": 6.41, "highest_NQR_line_MHz": 3.22}, "Ag": {"Vzz_1e21_V_per_m2": 7.13, "asymmetry": 0.43}, "Pb": {"Vzz_1e21_V_per_m2": 7.3, "asymmetry": 0.49}, "O1": {"Vzz_1e21_V_per_m2": 6.74, "asymmetry": 0.83, "isotope": "17O", "quadrupole_coupling_size_MHz": 4.17, "highest_NQR_line_MHz": 1.13}, "O2": {"Vzz_1e21_V_per_m2": -6.97, "asymmetry": 1.0, "isotope": "17O", "quadrupole_coupling_size_MHz": 4.31, "highest_NQR_line_MHz": 1.14}}}, "structure": {"cell": {"a": 5.932, "b": 10.313, "c": 6.424, "beta": 107.54}, "sites": [["K", "2a", 0, 0, 0], ["K", "4g", 0, 0.3476, 0], ["Ag", "2d", 0, 0.5, 0.5], ["Pb", "4h", 0, 0.1676, 0.5], ["O", "4i", 0.1972, 0, 0.691], ["O", "8j", 0.2453, 0.1871, 0.3]], "relaxed_in": "r²SCAN", "starting_structure": "a guess, made by putting other elements into another crystal's structure, and relaxing or resizing it with learned potentials"}, "ground_state": {"method": "r²SCAN", "program": "dft", "energy_above_hull_meV_per_atom": 5, "magnetic_order": "none"}, "notes_on_the_results": {"notes": ["Where the asymmetry is near 1, Vzz's sign and axis say little."]}, "run_times": {"this_property": ["r²SCAN single point with electric field gradients (12 atoms, 200 k-points): 8 s on 4 vCPUs (AMD EPYC)."]}}